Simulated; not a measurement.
{"formula": "BaGdCuTe3", "space_group": "Cmcm", "property": "electric field gradients and quadrupole couplings", "method": {"name": "r²SCAN+rVV10", "program": "dft", "known_error": "In our tests on 74 crystals, none a known magnet or with a U, 83 quadrupole couplings lay typically 10% from the measured ones, but small ones can be far off, and in four salts with nearly degenerate d orbitals Fe's Mössbauer splittings were mostly 1.6 to 3 times too large."}, "notes": ["The gradients are for atoms at rest. Vzz is the tensor's principal value of largest size. A coupling is the size of eQVzz/h, for the isotope's tabulated quadrupole moment Q (Stone, IAEA, INDC(NDS)-0833, 2021). A site's number counts its element's sites in the structure's order.", "Spin–orbit coupling is left out, which can move the gradients at and beside Gd and Te. In our tests it moved some heavy elements' by next to nothing, and Bi's in Bi₂Se₃ by over half.", "The gradient at Gd is less sure than the known error says: in our tests on three metals, Gd's was 0.4 to 1.6 times the measured one.", "The gradients are those of the magnetic state, whose order, uneven filling of the orbitals or slight distortion can give a site a gradient or an asymmetry that the structure's symmetry forbids. Where it makes a site's atoms differ, the largest is given. An NQR line leaves out the hyperfine field of that order, which would split it.", "The remaining notes are on the crystal's structure and ground state.", "Without spin–orbit coupling, a narrow gap in r²SCAN+rVV10 of a compound of Sb, Te, Hg or Tl can be too wide as well as too narrow.", "With spin–orbit coupling a gap in r²SCAN+rVV10 is usually too narrow, so it needn't be nearer the real one than the gap without.", "r²SCAN+rVV10 can choose the wrong magnetic order, or give one to a crystal that really has none."], "caution": "Some of these results are doubtful; see the notes after them.", "values": {"sites": {"Ba": {"Vzz_1e21_V_per_m2": -2.53, "asymmetry": 0.69, "isotope": "137Ba", "quadrupole_coupling_size_MHz": 14.5, "highest_NQR_line_MHz": 7.78}, "Gd": {"Vzz_1e21_V_per_m2": -1.77, "asymmetry": 0.4, "isotope": "155Gd", "quadrupole_coupling_size_MHz": 54.2, "highest_NQR_line_MHz": 27.8}, "Cu": {"Vzz_1e21_V_per_m2": -0.67, "asymmetry": 0.65, "Vzz_axis": "along c", "isotope": "63Cu", "quadrupole_coupling_size_MHz": 3.59, "highest_NQR_line_MHz": 1.92}, "Te1": {"Vzz_1e21_V_per_m2": -12.4, "asymmetry": 0.91}, "Te2": {"Vzz_1e21_V_per_m2": 13.0, "asymmetry": 0.02}}}, "structure": {"cell": {"a": 4.427, "b": 14.799, "c": 11.428}, "sites": [["Ba", "4c", 0, 0.2513, 0.25], ["Gd", "4a", 0, 0, 0], ["Cu", "4c", 0, 0.5331, 0.25], ["Te", "4c", 0, 0.9306, 0.25], ["Te", "8f", 0, 0.3618, 0.5633]], "relaxed_in": "r²SCAN+rVV10", "starting_structure": "a calculated one from the Materials Project"}, "ground_state": {"method": "r²SCAN+rVV10", "program": "dft", "energy_above_hull_meV_per_atom": 0, "magnetic_order": "antiferromagnetic", "kind_of_order_is_decided_in_this_method": false}, "notes_on_the_results": {"notes": ["By Löwdin's projections, Cu's d orbitals hold 9.83 electrons, and dxy + dx²−y² − (dxz + dyz)/2 − dz² is +0.01, with z along the axis of Vzz. These counts move charge from anions to cations, so they compare only between sites with like neighbours, and to about 0.03 electron. A positive imbalance makes Vzz more positive, but uneven p orbitals, which aren't counted, often outweigh it.", "Where the asymmetry is near 1, Vzz's sign and axis say little.", "The remaining notes are on the crystal's structure and ground state.", "The magnetic order is undecided, since the lowest states are too close to rank with confidence.", "The gap depends on the order: in r²SCAN+rVV10 and on the same k-points, another state, with a net moment of 7.0 μB per formula unit, has a gap that is 0.20 eV narrower."]}, "run_times": {"this_property": ["r²SCAN+rVV10 single point with electric field gradients (12 atoms, 120 k-points, spin-polarised): 92 s on 16 vCPUs (AMD EPYC).", "r²SCAN+rVV10 single point (12 atoms, 120 k-points, spin-polarised): 1.7 min on 16 vCPUs (AMD EPYC).", "Together these used 52 vCPU-minutes."]}}